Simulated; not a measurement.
{"formula": "Te2Se", "space_group": "R3m", "property": "band gap", "method": {"name": "HSE06, without phonons or spin–orbit coupling, but for the values that name the coupling", "program": "dft"}, "notes": ["HSE06's band edges were sought on its k-mesh, at points where the ground state's bands lie at or near their edges, and where its own levels pointed to a narrower gap. So a place that symmetry doesn't fix is usually taken from those bands, and is only rough.", "The change that spin–orbit coupling makes to the gap is from HSE06 made self-consistent with it.", "The gap with the coupling is the one to compare with measurement.", "In our tests on 16 gaps under 4 eV, HSE06 with the coupling was 0.2 eV narrower than measured on average, and it can be 1 eV narrower in an ionic crystal.", "Coordinates of k are in the reciprocal axes of the conventional cell."], "structure": {"cell": {"a": 4.064, "c": 19.471}, "sites": [["Te", "3a", 0, 0, 0], ["Te", "3a", 0, 0, 0.237], ["Se", "3a", 0, 0, 0.4878]], "relaxed_in": "r²SCAN+rVV10", "starting_structure": "a calculated one from the Open Quantum Materials Database"}, "values": {"band_gap_eV": 0.76, "gap_type": "indirect", "valence_top_at": "near k = (0.19, 0.19, 0)", "conduction_bottom_at": "zone-boundary point k = (0, 0, 1.5)", "least_direct_gap_eV": 0.97, "least_direct_gap_at": "zone-boundary point k = (0, 0, 1.5)", "band_gap_with_spin_orbit_eV": 0.41, "least_direct_gap_with_spin_orbit_eV": 0.56}, "ground_state": {"method": "r²SCAN+rVV10", "program": "dft", "energy_above_hull_meV_per_atom": 61, "band_gap_eV": 0.6, "band_gap_with_spin_orbit_eV": 0.32, "magnetic_order": "none"}, "notes_on_the_results": {"notes": ["The remaining notes are on the crystal's structure and ground state.", "The crystal lies 61 meV per atom above another structure of this formula, one from our own calculations in space group C2, whose strongest bonds, judged by their lengths, form chains."], "on_the_method": {"known_error": "In our tests on 27 semiconductors to which it gave under 1 eV, HSE06 missed the measured gap by 0.2 eV on average."}}, "run_times": {"this_property": ["HSE06 single point with band energies, 2 runs (3 atoms): 7 s (32 k-points, bands at 2 k-points) and 18 s (196 k-points, bands at 5 k-points) on 16 vCPUs (AMD EPYC).", "HSE06+SOC single point with band energies (3 atoms, 32 k-points, bands at 2 k-points): 20 s on 16 vCPUs (AMD EPYC).", "Together these used 12 vCPU-minutes."]}}